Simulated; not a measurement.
{"formula": "Ca2V3O8", "space_group": "P6_3", "property": "Bader charges", "method": {"name": "r²SCAN+U (U = 1 eV on V), with Bader's analysis of the density", "program": "our DFT code", "known_error": "In our tests on over 100 crystals, our DFT code's and VASP's mean charges of an element differed by 0.01 e in the median, and by about 0.3 e at most, in perchlorates, where our DFT code's match a calculation with all the electrons."}, "notes": ["Sites are numbered by element in the order of the structure's list, and are given only where an element's atoms differ by 0.05 e or more.", "A Bader charge is not an oxidation state: in a salt it's usually smaller, and in an alloy it also counts how the atoms share the space.", "Our own script averages the atoms' charges, and gives any maximum of the density on a bond between two like atoms of a non-metal or metalloid to those atoms.", "The remaining notes are on the crystal's structure and ground state.", "r²SCAN+U can choose the wrong magnetic order, or give one to a crystal that really has none.", "A U can give moments to a compound with one d electron that really has none, as it does the metal SrVO₃, and VO₂, whose ions really pair."], "caution": "The crystal's structure or ground state is in some doubt; see the notes after the results.", "structure": {"cell": {"a": 5.962, "c": 10.506}, "sites": [["Ca", "2b", "1/3", "2/3", 0], ["Ca", "2b", "1/3", "2/3", 0.4158], ["V", "6c", 0.1484, 0.3265, 0.6904], ["O", "2a", 0, 0, 0.091], ["O", "2b", "1/3", "2/3", 0.7876], ["O", "6c", 0.0429, 0.5347, 0.589], ["O", "6c", 0.137, 0.8284, 0.2832]], "relaxed_in": "r²SCAN+U (U = 1 eV on V)", "starting_structure": "a calculated one from the Alexandria database"}, "values": {"mean_charges_e": {"Ca": 1.6, "V": 2.19, "O": -1.22}, "charges_of_unlike_sites_e": {"O1": -1.18, "O2": -1.3, "O3": -1.28, "O4": -1.15}, "mean_basin_volumes_Å3": {"Ca": 12.7, "V": 7.1, "O": 14.4}}, "ground_state": {"method": "r²SCAN+U", "program": "our DFT code", "energy_above_hull_meV_per_atom": 129, "magnetic_order": "antiferromagnetic"}, "notes_on_the_results": {"notes": ["The remaining notes are on the crystal's structure and ground state.", "Another structure of this formula, one from the Materials Project in space group C2/m, lies 106 meV per atom below the crystal."]}, "run_times": {"this_property": ["Our DFT code, r²SCAN+U single point with Bader charges (52 atoms, 96 k-points, spin-polarised): 7.7 min on 16 vCPUs (AMD EPYC)."]}}